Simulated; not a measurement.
{"film": "amorphous In–Ge oxide (In:Ge = 5:1)", "defect": "one added H", "series": "Added H atoms in amorphous In–Ge oxide (In:Ge = 5:1), from site to site", "method": "Plane-wave PAW DFT in our DFT code, at the one k-point (¼, ¼, ¼) and at the film's own fixed lattice. r²SCAN found the structures, with the middle of a smooth cutoff at 330 eV in the searches and then at 540 eV. HSE06, DD-PBE0 and HISS are single points at those structures, at 510 eV. DD-PBE0 has 1/ε∞ = 0.26 of exact exchange, by the film's calculated ε∞, and HISS is a double range-separated hybrid. An even number of electrons was relaxed without spin, and then tested for a lower magnetic state in r²SCAN, but in the hybrids only at saddles with a narrow gap. \"HSE06, relaxed\" is no single point, but has each structure converged again in HSE06. At each charge DFT relaxed starting structures about the site, and for a full shell that stayed there a learned potential proposed more. The lowest form at the site was taken, which needn't be the lowest in the cell. Where hops were searched, it then settled, step by step, into any lower minimum that it reaches with its electrons kept, either over less than 0.2 eV or, if that minimum is no hop away, by a way no higher than its lowest hop. Values are for the settled form unless they say otherwise. H was searched throughout one sphere, of radius 3.5 Å about an O, so its forms lie at different places. At +1 it's a hydroxyl. At −1 it was searched as H⁻ on metal, and separately as a hydroxyl beside two electrons that metals trap within 4.2 Å of the H, and a level takes the lower of those in each method unless it says otherwise. That second search mostly began by drawing two metals together as the O between them made way, or by making room for a lone pair on any Sn, Sb or Ge. It had no learned potential, hops or settling, so how fast its form arises is unknown, and charge 0 wasn't started from it. A hop moves an O or H by over 1.5 Å to another site, or changes what an H is bonded to. It keeps any trapped electrons at every minimum and saddle on its way, and in r²SCAN has a barrier back of at least 0.15 eV. Its barrier is r²SCAN's highest saddle over the start, with no zero-point energy or correction for images. Where it has several, those within 0.1 eV of that one were tested too, and some lower ones, as where its prefactor is large. Its rate adds the waiting time over any of them that lengthens the wait by a quarter or more in some method. An untested one may still be the slowest. A rate is along that one way, and counts no time in any minimum but the start. A hop's end may fall further. A single hop may be undone, so these aren't the activation energies of diffusion. Climbing-image nudged elastic bands (NEBs) ran towards the likeliest neighbouring minima. A saddle was sought at each hump, and any that converged was relaxed down both sides, until saddles, or NEBs with no hump, joined the two ends, or a few rounds had run. The lowest hops found are given, with each sort of end in turn. Rates are from harmonic transition-state theory with quantum modes and no thermal expansion, times Skodje and Truhlar's tunnelling factor for a parabolic barrier. A prefactor is one saddle's rate divided by exp(−barrier/kT), so it includes the zero-point energy, which the barrier leaves out. Every method's rate has r²SCAN's prefactor, in which any other mode within 15 cm⁻¹ of zero counts as 15. The modes are the whole cell's, at the lower cutoff. Structures and charges are r²SCAN's. A metal counts as bonded to O and to H within 2.65 and 2.45 Å for In and 2.35 and 2.1 Å for Ge. A bond to O is broken or made if it passes that by 0.15 Å on both sides. Coordinates are in Å from the O, the vacant site, the H or the middle of two H.", "film's_making": "The film is modelled by 6 cubic and periodic cells of 155 atoms, with no surface and no hydrogen of their own. They're fully oxidised (In at +3, Ge at +4), so no cation dopes them, and they have no carriers. A learned potential cooled each from a melt, at 30 K/ps from 1,900 to 700 K, at no pressure. Its cations began mixed at random, and cells so small can't show whether they would separate. 1 more of this film's cells was dropped for beginning to crystallise. r²SCAN relaxed the cells to zero pressure, though a cube keeps a shear stress, mostly of 1 to 2 GPa, and aged them: it put a vacancy (neutral, and +2) or a proton at each O, or a hydride beside each metal atom, relaxed, undid that and relaxed again, and kept forms that were over 0.04 eV lower with no O–O or metal–metal bond. A wider search can still find lower ones. A sputtered or ALD film isn't made so, and its structure may differ.", "known_errors": "A random sample of defects was repeated, across some tens of amorphous oxides of In or Sn with various other cations. At the same structures, 55 r²SCAN barriers differed in VASP by 0.04 eV (root mean square; 5% of their mean). Against the RPA at the same structures, 227 barriers differed by 14% of their mean in r²SCAN, 8% in HSE06, 7% in DD-PBE0 and 18% in HISS (root mean squares). On average r²SCAN's were 7% lower, and HISS's 7% higher. The following tests are of the same methods in amorphous In–Ga–Zn oxides, and not in this film. At 34 sites r²SCAN's search was repeated with twice the effort and another seed. Of their 50 lowest barriers, 37 stayed within 0.05 eV. The rest moved by a median of 24%, and three several-fold, mostly as the defect began in another form. At the full cutoff and with opposite finite differences, 12 hops' r²SCAN prefactors moved by 0.08 of a decade (root mean square; 20%), but the harmonic approximation itself wasn't tested. Converged again in cells eight times as large, in r²SCAN at the lower cutoff, 61 barriers moved by 0.10 eV (root mean square; 12% of their mean), and most where the defect rearranges the film widely. Nine more had saddles whose filled level lay over r²SCAN's conduction edge or within 0.3 eV of it, and at least four of those ionised. Even with their electrons kept at the defect, the nine fell by 25% on average (17% in HSE06 at those structures), and two by over 75%. ", "lab_check": "Nothing that this method gives for defects in this film has been checked against measurements. Against six measured amorphous oxides with Sn or Mg, HSE06's gaps were on average 31% too narrow, and HISS's and DD-PBE0's 12 and 15% off (root mean squares). What follows is of the same method in oxides of In, Ga and Zn alone. We found no measurement of single hops in a film, or of H⁻'s, so only H⁺'s long-range diffusion was tested. For H⁺ in crystalline In₂O₃, HSE06's diffusivity at 450 °C was 6 times the measured one, within our bar of 30 times, but its activation energy was 44% (0.21 eV) too high, which misses our bar of 25%. In amorphous InGaZnO₄, HSE06's diffusivity (a geometric mean of eight cells) was off from four measured ones by a factor of 12 (from the logarithms' root mean square), within the bar of 30, being about 12 times too low at 100 °C and 19 times too high at 400. Its activation energy was 54% (0.44 eV) over the slope through those four, which misses the bar of 25%, and the other methods' were 46 to 68% over. The search was widened after the first comparison, in which HSE06 had a factor of 14 and 61%. The four are from one study, by way of a later paper's figure, of films rich in H whose ratio we took to be 1:1:1, and don't lie on one line: deuterium's slope up to 200 °C is 0.89 eV, and H's from 300 °C is 1.29. In crystalline ZnO, where we set no bar as measured slopes disagree, HSE06's diffusivity at 300 °C was about 85 times two measured ones, which traps may lower. Models of films' anneals and transistors' drift that were built on like calculations have missed their tests against measurements.", "cell": {"atoms": "In50 Ge10 O95", "side_Å": 12.81, "film's_density_g/cm³": 6.45}, "site": "cell 3, site 62, an O that was chosen at random, apart from its cell's others", "charges": [{"charge": "+1", "start": {"hydrogen_is": "a hydroxyl", "hydrogen": [{"nearest_O_Å": 0.985, "next_O_Å": 1.85, "between_those_O_Å": 2.76, "nearest_O's_metals": "In at 2.21 Å (6 O), In at 2.23 Å (5 O), In at 2.29 Å (6 O)", "Bader_charge_e": 0.59}]}, "search": "15 relaxations at neighbouring places, 33 NEBs and 41 saddles", "hops": [{"hop": "the proton moves to another O", "saddles_on_the_way": 2, "H_moves_Å": [2.89], "film's_change": {"furthest_move": "O by 0.56 Å", "move_over_0.5_Å": "1 O"}, "saddle": {"its_unstable_mode_moves_most": "H", "hydrogen": [{"nearest_O_Å": 1.148, "next_O_Å": 1.33, "between_those_O_Å": 2.41, "nearest_O's_metals": "In at 2.12 Å (5 O), In at 2.16 Å (6 O), In at 2.18 Å (5 O)", "Bader_charge_e": 0.62}], "atoms_within_3.5_Å_of_the_moving_H_xyz": "H 0.00 0.00 0.00; O 0.09 0.89 -0.72; O 0.03 -1.30 0.30; In -0.06 -0.80 -2.06; In 2.22 1.33 -0.62; O 2.22 -0.74 -1.29; In -0.49 -1.71 2.33; O -1.29 2.39 1.30; In -0.81 2.80 -0.91; O 1.59 2.49 1.10; O -2.12 -0.52 -2.42; O -0.16 0.12 3.26; In 2.96 -1.54 0.79; In 0.28 2.05 2.74; In 0.28 -3.44 -0.10", "imaginary_wavenumber_cm⁻¹": 867}, "end": {"hydrogen_is": "a hydroxyl", "hydrogen": [{"nearest_O_Å": 0.973, "next_O_Å": 2.15, "between_those_O_Å": 2.72, "nearest_O's_metals": "In at 2.12 Å (5 O), In at 2.20 Å (6 O), In at 2.25 Å (5 O)", "Bader_charge_e": 0.6}]}, "end_over_the_start_eV": {"r²SCAN": 0.19, "HSE06": 0.27, "DD-PBE0": 0.27, "HISS": 0.3, "HSE06, relaxed": 0.27}, "barrier_eV": {"r²SCAN": 0.38, "HSE06": 0.44, "DD-PBE0": 0.45, "HISS": 0.52, "HSE06, relaxed": 0.44}, "barrier's_range_across_methods": {"eV": 0.14, "percent_of_their_mean": 31}, "repeats": [{"method": "Exact exchange with RPA correlation in our DFT code, on r²SCAN's orbitals, with a screening cutoff of 200 eV and at the same k-point and structures. The program warns of so coarse a mesh, but in one InGaZnO₄ cell a 2×2×2 one moved a level and two barriers by under 0.01 eV (about 1% of a barrier).", "barrier_eV": 0.49}], "zero-point_change_eV": -0.15, "rates": {"100 °C": {"prefactor_THz": 1400.0, "log10_of_the_rate_per_second": {"r²SCAN": 10.0, "HSE06": 9.2, "DD-PBE0": 9.1, "HISS": 8.1, "HSE06, relaxed": 9.2}, "range_in_decades": 1.9, "H's_rate_over_D's": 3.7}, "250 °C": {"prefactor_THz": 440.0, "log10_of_the_rate_per_second": {"r²SCAN": 11.0, "HSE06": 10.4, "DD-PBE0": 10.3, "HISS": 9.6, "HSE06, relaxed": 10.4}, "range_in_decades": 1.4, "H's_rate_over_D's": 2.6}, "400 °C": {"prefactor_THz": 240.0, "log10_of_the_rate_per_second": {"r²SCAN": 11.5, "HSE06": 11.1, "DD-PBE0": 11.0, "HISS": 10.5, "HSE06, relaxed": 11.1}, "range_in_decades": 1.1, "H's_rate_over_D's": 2.2}}}, {"hop": "the proton moves to another O", "saddles_on_the_way": 1, "H_moves_Å": [2.02], "film's_change": {"furthest_move": "O by 0.73 Å", "move_over_0.5_Å": "2 O", "bonds_broken": "1 In–O"}, "saddle": {"its_unstable_mode_moves_most": "H", "hydrogen": [{"nearest_O_Å": 1.185, "next_O_Å": 1.34, "between_those_O_Å": 2.53, "nearest_O's_metals": "In at 2.12 Å (5 O), In at 2.20 Å (6 O), In at 2.31 Å (6 O)", "Bader_charge_e": 0.61}], "atoms_within_3.5_Å_of_the_moving_H_xyz": "H 0.00 0.00 0.00; O -1.10 0.42 -0.12; O 1.22 -0.53 0.14; O -0.34 0.30 -2.53; In -1.53 -1.25 -1.66; In 1.74 0.12 -1.94; In -1.74 0.60 1.90; O -0.79 -1.15 2.25; In 1.30 -0.88 2.28; O -0.59 -2.72 -0.43; O 2.02 1.95 -1.04; In -1.76 1.88 -1.63; In 1.96 -2.61 -0.18; O 1.69 -2.00 -2.20", "imaginary_wavenumber_cm⁻¹": 1016}, "end": {"hydrogen_is": "a hydroxyl", "hydrogen": [{"nearest_O_Å": 0.971, "next_O_Å": 2.29, "between_those_O_Å": 2.57, "nearest_O's_metals": "In at 2.17 Å (6 O), In at 2.21 Å (5 O), In at 2.38 Å (6 O)", "Bader_charge_e": 0.58}]}, "end_over_the_start_eV": {"r²SCAN": 0.49, "HSE06": 0.62, "DD-PBE0": 0.63, "HISS": 0.74, "HSE06, relaxed": 0.63}, "barrier_eV": {"r²SCAN": 0.81, "HSE06": 0.99, "DD-PBE0": 1.01, "HISS": 1.23, "HSE06, relaxed": 1.0}, "barrier's_range_across_methods": {"eV": 0.43, "percent_of_their_mean": 42}, "zero-point_change_eV": -0.19, "rates": {"100 °C": {"prefactor_THz": 2500.0, "log10_of_the_rate_per_second": {"r²SCAN": 4.5, "HSE06": 2.0, "DD-PBE0": 1.7, "HISS": -1.2, "HSE06, relaxed": 1.9}, "range_in_decades": 5.8, "H's_rate_over_D's": 5.1}, "250 °C": {"prefactor_THz": 490.0, "log10_of_the_rate_per_second": {"r²SCAN": 6.9, "HSE06": 5.2, "DD-PBE0": 4.9, "HISS": 2.8, "HSE06, relaxed": 5.1}, "range_in_decades": 4.1, "H's_rate_over_D's": 3.1}, "400 °C": {"prefactor_THz": 220.0, "log10_of_the_rate_per_second": {"r²SCAN": 8.3, "HSE06": 6.9, "DD-PBE0": 6.8, "HISS": 5.1, "HSE06, relaxed": 6.9}, "range_in_decades": 3.2, "H's_rate_over_D's": 2.4}}}, {"hop": "the proton moves to another O", "saddles_on_the_way": 2, "H_moves_Å": [3.43], "film's_change": {"furthest_move": "O by 0.81 Å", "move_over_0.5_Å": "1 O", "bonds_broken": "1 In–O"}, "saddle": {"its_unstable_mode_moves_most": "H", "hydrogen": [{"nearest_O_Å": 1.2, "next_O_Å": 1.25, "between_those_O_Å": 2.45, "nearest_O's_metals": "In at 2.17 Å (5 O), In at 2.22 Å (6 O), In at 2.39 Å (6 O)", "Bader_charge_e": 0.57}], "atoms_within_3.5_Å_of_the_moving_H_xyz": "H 0.00 0.00 0.00; O 0.74 -0.22 0.92; O -0.75 0.16 -0.99; In -2.02 -0.12 0.72; In 1.81 0.10 -1.20; O 1.18 -1.90 -1.38; O -1.47 -2.24 0.25; In -0.93 -1.81 -1.77; O -1.46 1.72 1.53; In 0.36 -2.36 1.35; In 0.31 1.12 2.57; O 2.17 2.15 -0.95; O -1.62 -1.15 2.54; O 0.96 0.90 -3.09", "imaginary_wavenumber_cm⁻¹": 927}, "end": {"hydrogen_is": "a hydroxyl", "hydrogen": [{"nearest_O_Å": 0.981, "next_O_Å": 1.94, "between_those_O_Å": 2.89, "nearest_O's_metals": "In at 2.23 Å (5 O), In at 2.31 Å (5 O), In at 2.47 Å (5 O)", "Bader_charge_e": 0.54}]}, "end_over_the_start_eV": {"r²SCAN": 0.93, "HSE06": 0.96, "DD-PBE0": 0.97, "HISS": 1.03, "HSE06, relaxed": 0.92}, "barrier_eV": {"r²SCAN": 1.09, "HSE06": 1.11, "DD-PBE0": 1.12, "HISS": 1.22, "HSE06, relaxed": 1.1}, "barrier's_range_across_methods": {"eV": 0.13, "percent_of_their_mean": 11}, "zero-point_change_eV": -0.13, "rates": {"100 °C": {"prefactor_THz": 970.0, "log10_of_the_rate_per_second": {"r²SCAN": 0.2, "HSE06": 0.0, "DD-PBE0": -0.2, "HISS": -1.5, "HSE06, relaxed": 0.1}, "range_in_decades": 1.7, "H's_rate_over_D's": 3.3}, "250 °C": {"prefactor_THz": 350.0, "log10_of_the_rate_per_second": {"r²SCAN": 4.0, "HSE06": 3.9, "DD-PBE0": 3.7, "HISS": 2.8, "HSE06, relaxed": 3.9}, "range_in_decades": 1.2, "H's_rate_over_D's": 2.5}, "400 °C": {"prefactor_THz": 200.0, "log10_of_the_rate_per_second": {"r²SCAN": 6.1, "HSE06": 6.0, "DD-PBE0": 5.9, "HISS": 5.2, "HSE06, relaxed": 6.0}, "range_in_decades": 0.9, "H's_rate_over_D's": 2.1}}}]}, {"charge": "−1", "start": {"hydrogen_is": "H on metal", "hydrogen": [{"nearest_O_Å": 2.224, "its_metals": "Ge at 1.51 Å (4 O)", "Bader_charge_e": -0.3}]}, "search": "64 relaxations at neighbouring places, 24 NEBs and 36 saddles", "ionising": "It can give electrons to the conduction band, as it becomes a hydroxyl. In r²SCAN the lowest such way found has its top 1.37 eV over the start. That is only an upper bound, and has no rate, since the band lies well over its true edge at this k-point.", "hops": [{"hop": "from H on metal to a hydroxyl", "saddles_on_the_way": 1, "at_the_highest": "a rearrangement on the way", "H_moves_Å": [1.03], "film's_change": {"furthest_move": "O by 1.65 Å", "move_over_0.5_Å": "4 O", "bonds_broken": "5 In–O"}, "saddle": {"its_unstable_mode_moves_most": "O", "hydrogen": [{"nearest_O_Å": 2.135, "its_metals": "Ge at 1.49 Å (3 O)", "Bader_charge_e": -0.24}], "moving_O's_metals": "Ge at 1.75 Å (5 O), In at 2.23 Å (5 O), In at 2.27 Å (6 O)", "atoms_within_3.5_Å_of_the_moving_O_xyz": "O 0.00 0.00 0.00; Ge 0.81 -1.55 0.09; In -1.17 1.39 -1.30; In -0.69 1.07 1.88; O -0.70 -2.10 1.24; O -0.07 2.54 -0.01; O 2.14 -1.05 -1.13; O -2.53 0.82 0.33; O 1.42 0.94 2.09; In 1.91 1.93 0.28; O -1.39 -0.10 -2.61; In -2.68 -1.36 0.56; O 2.08 -2.03 1.25; O 0.41 -3.03 -0.94", "imaginary_wavenumber_cm⁻¹": 43}, "end": {"hydrogen_is": "a hydroxyl", "hydrogen": [{"nearest_O_Å": 1.009, "next_O_Å": 2.6, "between_those_O_Å": 2.93, "nearest_O's_metals": "Ge at 1.78 Å (4 O), In at 2.10 Å (5 O)", "Bader_charge_e": 0.54}], "trapped_electrons": {"of_the_highest_filled_level": "Ge with 3 O has 25% (and gains 1.03 e)"}}, "end_over_the_start_eV": {"r²SCAN": 0.08, "HSE06": -0.02, "DD-PBE0": -0.02, "HISS": -0.02, "HSE06, relaxed": 0.0}, "barrier_eV": {"r²SCAN": 0.26, "HSE06": 0.23, "DD-PBE0": 0.23, "HISS": 0.23, "HSE06, relaxed": 0.24}, "barrier's_range_across_methods": {"eV": 0.03, "percent_of_their_mean": 13}, "repeats": [{"method": "Exact exchange with RPA correlation in our DFT code, on r²SCAN's orbitals, with a screening cutoff of 200 eV and at the same k-point and structures. The program warns of so coarse a mesh, but in one InGaZnO₄ cell a 2×2×2 one moved a level and two barriers by under 0.01 eV (about 1% of a barrier).", "barrier_eV": 0.26}], "zero-point_change_eV": -0.01, "rates": {"100 °C": {"prefactor_THz": 0.67, "log10_of_the_rate_per_second": {"r²SCAN": 8.4, "HSE06": 8.8, "DD-PBE0": 8.7, "HISS": 8.8, "HSE06, relaxed": 8.6}, "range_in_decades": 0.4, "H's_rate_over_D's": 1.0}, "250 °C": {"prefactor_THz": 0.65, "log10_of_the_rate_per_second": {"r²SCAN": 9.3, "HSE06": 9.6, "DD-PBE0": 9.6, "HISS": 9.6, "HSE06, relaxed": 9.5}, "range_in_decades": 0.3, "H's_rate_over_D's": 1.0}, "400 °C": {"prefactor_THz": 0.64, "log10_of_the_rate_per_second": {"r²SCAN": 9.9, "HSE06": 10.1, "DD-PBE0": 10.1, "HISS": 10.1, "HSE06, relaxed": 10.0}, "range_in_decades": 0.2, "H's_rate_over_D's": 1.0}}}, {"hop": "H moves among the metals", "saddles_on_the_way": 3, "H_moves_Å": [4.8], "film's_change": {"furthest_move": "O by 1.26 Å", "move_over_0.5_Å": "4 O, 3 In and 1 Ge", "bonds_broken": "7 In–O", "bonds_made": "4 In–O and 1 Ge–O"}, "saddle": {"its_unstable_mode_moves_most": "H", "hydrogen": [{"nearest_O_Å": 2.157, "its_metals": "In at 1.77 Å (5 O), In at 2.12 Å (6 O), In at 2.36 Å (5 O)", "Bader_charge_e": -0.4}], "atoms_within_3.5_Å_of_the_moving_H_xyz": "H 0.00 0.00 0.00; In -0.18 0.38 1.72; In 0.25 1.84 -1.02; O 1.20 0.01 -1.79; O -0.66 -2.19 0.34; In -0.03 -1.71 -1.63; O -1.68 1.85 0.22; O 1.09 2.07 0.99; O -1.64 -0.62 -2.45; O 0.78 -1.17 2.81; In 1.11 -2.66 1.34; O -2.16 -0.18 2.33; O 3.06 -0.48 1.13; O -3.34 -0.51 -0.44; Ge -3.22 1.21 -0.23", "imaginary_wavenumber_cm⁻¹": 52}, "end": {"hydrogen_is": "H on metal", "hydrogen": [{"nearest_O_Å": 2.344, "its_metals": "In at 1.85 Å (5 O), In at 2.10 Å (5 O), In at 2.38 Å (5 O)", "Bader_charge_e": -0.42}]}, "end_over_the_start_eV": {"r²SCAN": 0.51, "HSE06": 0.48, "DD-PBE0": 0.49, "HISS": 0.56, "HSE06, relaxed": 0.51}, "barrier_eV": {"r²SCAN": 0.83, "HSE06": 0.67, "DD-PBE0": 0.68, "HISS": 0.65, "HSE06, relaxed": 0.67}, "barrier's_range_across_methods": {"eV": 0.18, "percent_of_their_mean": 26}, "zero-point_change_eV": -0.01, "other_saddles_that_slow_it": [{"over_r²SCAN's_highest_eV": {"r²SCAN": -0.06, "HSE06": -0.05, "DD-PBE0": -0.06, "HISS": -0.08}, "imaginary_wavenumber_cm⁻¹": 37, "zero-point_change_eV": 0.0, "prefactor_THz": {"100 °C": 2.7, "250 °C": 2.5, "400 °C": 2.4}}], "rates": {"100 °C": {"prefactor_THz": 3.0, "log10_of_the_rate_per_second": {"r²SCAN": 1.2, "HSE06": 3.3, "DD-PBE0": 3.3, "HISS": 3.7, "HSE06, relaxed": 3.3}, "range_in_decades": 2.5, "H's_rate_over_D's": 1.4}, "250 °C": {"prefactor_THz": 2.7, "log10_of_the_rate_per_second": {"r²SCAN": 4.3, "HSE06": 5.8, "DD-PBE0": 5.8, "HISS": 6.1, "HSE06, relaxed": 5.8}, "range_in_decades": 1.8, "H's_rate_over_D's": 1.2}, "400 °C": {"prefactor_THz": 2.5, "log10_of_the_rate_per_second": {"r²SCAN": 6.1, "HSE06": 7.2, "DD-PBE0": 7.2, "HISS": 7.4, "HSE06, relaxed": 7.2}, "range_in_decades": 1.4, "H's_rate_over_D's": 1.2}}, "notes": ["Its rates, and H's over D's (in r²SCAN), count the other saddle given too, while the barrier and the prefactor beside them are those of r²SCAN's highest alone. A height over it is from single points at both saddles, as the search left them, with spin tested only at a narrow gap. Relaxed HSE06 takes HSE06's."]}]}], "note_on_the_runs": "A run of rough relaxations has up to four, with the time of all and the steps of the longest.", "run_times": ["rough r²SCAN relaxations of a search, in our DFT code, 22 runs (156 atoms): 121 to 2,151 s each on 4 vCPUs (AMD EPYC, Intel Xeon).", "rough r²SCAN bands, with their saddles and descents, in our DFT code, 57 runs (156 atoms): 241 to 6,616 s each on 4 vCPUs (AMD EPYC, Intel Xeon).", "r²SCAN saddle search and single point, in our DFT code, 6 runs (156 atoms): 496 to 1,125 s each on 8 vCPUs (Intel Xeon).", "single points in HSE06, DD-PBE0, HISS, with the search for lower states, in our DFT code, 10 runs (156 atoms): 40 to 63 s each on one H100.", "HSE06 saddle search and single point, in our DFT code, 5 runs (156 atoms): 31 to 46 s each on one H100.", "r²SCAN relaxation and single point, in our DFT code, 5 runs (156 atoms): 231 to 734 s each on 8 vCPUs (Intel Xeon).", "HSE06 relaxation and single point, in our DFT code, 5 runs (156 atoms): 23 to 28 s each on one H100.", "the whole cell's rough r²SCAN force constants, by finite differences, in our DFT code, 9 runs (156 atoms): 159 to 202 s each on one H100.", "single point with r²SCAN, then the RPA, in our DFT code, 4 runs (156 atoms): 86 to 88 s each on one H100.", "single points in r²SCAN, HSE06, DD-PBE0, HISS, with the search for lower states, in our DFT code, 4 runs (156 atoms): 41 to 70 s each on one H100."]}